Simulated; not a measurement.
{"formula": "(ClO2)SbF6", "space_group": "P2/c", "property": "electric field gradients and quadrupole couplings", "method": {"name": "r²SCAN+rVV10", "program": "dft", "known_error": "In our tests on 74 crystals, 83 quadrupole couplings of various elements lay typically 10% from the measured ones, and within 25% four times in five, though small ones can be far off."}, "notes": ["The gradients are for atoms at rest. Vzz is the tensor's principal value of largest size. A coupling is the size of eQVzz/h, for the isotope's tabulated quadrupole moment Q (Stone, IAEA, INDC(NDS)-0833, 2021). A site's number counts its element's sites in the structure's order.", "Spin–orbit coupling is left out, which can move the gradients at and beside Sb. In our tests it moved some heavy elements' by next to nothing, and Bi's in Bi₂Se₃ by over half.", "The remaining notes are on the crystal's structure and ground state.", "In a crystal of molecules, the gap in r²SCAN+rVV10 was typically 35 to 45% narrower than by G₀W₀ in our tests."], "values": {"sites": {"Sb": {"Vzz_1e21_V_per_m2": -2.83, "asymmetry": 0.01, "isotope": "121Sb", "quadrupole_coupling_size_MHz": 37.2, "highest_NQR_line_MHz": 11.2}, "Cl": {"Vzz_1e21_V_per_m2": -19.3, "asymmetry": 0.21, "Vzz_axis": "along b", "isotope": "35Cl", "quadrupole_coupling_size_MHz": 38.1, "highest_NQR_line_MHz": 19.2}, "O": {"Vzz_1e21_V_per_m2": -16.1, "asymmetry": 0.26, "isotope": "17O", "quadrupole_coupling_size_MHz": 9.96, "highest_NQR_line_MHz": 2.95}, "F1": {"Vzz_1e21_V_per_m2": 16.2, "asymmetry": 0.13}, "F2": {"Vzz_1e21_V_per_m2": 16.2, "asymmetry": 0.0}, "F3": {"Vzz_1e21_V_per_m2": 16.0, "asymmetry": 0.05}}}, "structure": {"cell": {"a": 7.002, "b": 5.662, "c": 10.148, "beta": 136.21}, "sites": [["Sb", "2e", 0, 0.0104, 0.25], ["Cl", "2f", 0.5, 0.6258, 0.25], ["O", "4g", 0.2987, 0.4967, 0.0793], ["F", "4g", 0.2209, 0.2395, 0.7877], ["F", "4g", 0.2306, 0.2402, 0.289], ["F", "4g", 0.2237, 0.0044, 0.5136]], "relaxed_in": "r²SCAN+rVV10", "starting_structure": "a measured one from the Crystallography Open Database"}, "ground_state": {"method": "r²SCAN+rVV10", "program": "dft", "energy_above_hull_meV_per_atom": 0, "magnetic_order": "none"}, "notes_on_the_results": {"notes": ["By Löwdin's projections, Cl's p orbital along the axis of Vzz holds 1.26 electrons, and the two across it 1.03 each on average. These counts move charge from anions to cations, so they compare only between sites with like neighbours, and to about 0.03 electron. In our tests such counts followed large changes of a gradient, but not always those of about 10%.", "The remaining notes are on the crystal's structure and ground state.", "Its volume ends 6% smaller than in the measured structure from which it began. The calculation leaves out thermal and zero-point expansion."]}, "run_times": {"this_property": ["r²SCAN+rVV10 single point with electric field gradients (20 atoms, 128 k-points): 12 s on 16 vCPUs (AMD EPYC).", "r²SCAN+rVV10 single point (20 atoms, 128 k-points): 14 s on 16 vCPUs (AMD EPYC).", "Together these used 6.9 vCPU-minutes."]}}